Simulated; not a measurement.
{"formula": "SrFe4Am3O12", "space_group": "Pm", "property": "electric field gradients and quadrupole couplings", "method": {"name": "r²SCAN+U (U = 2.5 eV on Fe)", "program": "dft", "known_error": "In our tests on 74 crystals, none a known magnet or with a U, 83 quadrupole couplings lay typically 10% from the measured ones, but small ones can be far off, and in four salts with nearly degenerate d orbitals Fe's Mössbauer splittings were mostly 1.6 to 3 times too large."}, "notes": ["The gradients are for atoms at rest. Vzz is the tensor's principal value of largest size. A coupling is the size of eQVzz/h, for the isotope's tabulated quadrupole moment Q (Stone, IAEA, INDC(NDS)-0833, 2021). A site's number counts its element's sites in the structure's order.", "Spin–orbit coupling is left out, which can move the gradients at and beside Am. In our tests it moved some heavy elements' by next to nothing, and Bi's in Bi₂Se₃ by over half.", "The gradients are those of the magnetic state, whose order, uneven filling of the orbitals or slight distortion can give a site a gradient or an asymmetry that the structure's symmetry forbids. Where it makes a site's atoms differ, the largest is given. An NQR line leaves out the hyperfine field of that order, which would split it.", "The remaining notes are on the crystal's structure and ground state.", "Nearly all the compounds of Am from which the hull is built are copies of like elements' compounds, so a missing competing phase is likelier than usual.", "A partly filled 5f shell has several states in r²SCAN, and a calculation can end in one that is up to 0.1 eV per atom above the lowest, with another gap and another ranking of the magnetic orders. In our tests against measurement, r²SCAN bound trivalent americium too weakly, by about 0.8 eV for each Am atom, and tetravalent by 0.4. So it can make americium divalent where it really isn't.", "The ground state's moments on americium are the spins alone, without the orbital moments that spin–orbit coupling brings. In trivalent americium, the usual kind, the orbital moment cancels the spin, so americium may really have no moment.", "r²SCAN puts the filled 5f levels of americium too high and the empty ones too low, which can close a gap, and then makes its magnetic order unreliable.", "r²SCAN+U can choose the wrong magnetic order, or give one to a crystal that really has none."], "caution": "Some of these results are doubtful; see the notes after them.", "structure": {"cell": {"a": 5.463, "b": 7.761, "c": 5.565, "beta": 90.22}, "sites": [["Sr", "1a", 0.0032, 0, -0.0107], ["Fe", "2c", 0.0048, 0.2502, 0.5261], ["Fe", "2c", 0.5116, 0.25, 0.0213], ["Am", "1a", 0.5052, 0, 0.4795], ["Am", "1b", 0.0104, 0.5, 0.0678], ["Am", "1b", 0.5047, 0.5, 0.5623], ["O", "1a", 0.0893, 0, 0.5365], ["O", "1a", 0.458, 0, 0.0546], ["O", "1b", 0.5954, 0.5, -0.0119], ["O", "1b", 0.9301, 0.5, 0.5104], ["O", "2c", 0.2039, 0.2992, 0.8298], ["O", "2c", 0.314, 0.2924, 0.3293], ["O", "2c", 0.6886, 0.2149, 0.7041], ["O", "2c", 0.8136, 0.2343, 0.2203]], "relaxed_in": "r²SCAN+U (U = 2.5 eV on Fe)", "starting_structure": "a guess, made by putting other elements into another crystal's structure, with its cell estimated from like compounds, by learned potentials and a fit to DFT's volumes"}, "values": {"sites": {"Sr": {"Vzz_1e21_V_per_m2": 6.74, "asymmetry": 0.28, "isotope": "87Sr", "quadrupole_coupling_size_MHz": 49.7, "highest_NQR_line_MHz": 8.23}, "Fe1": {"Vzz_1e21_V_per_m2": -1.7, "asymmetry": 0.71}, "Fe2": {"Vzz_1e21_V_per_m2": 2.7, "asymmetry": 0.3}, "Am1": {"Vzz_1e21_V_per_m2": null}, "Am2": {"Vzz_1e21_V_per_m2": null}, "Am3": {"Vzz_1e21_V_per_m2": null}, "O1": {"Vzz_1e21_V_per_m2": 3.65, "asymmetry": 0.64, "Vzz_axis": "along b", "isotope": "17O", "quadrupole_coupling_size_MHz": 2.26, "highest_NQR_line_MHz": 0.635}, "O2": {"Vzz_1e21_V_per_m2": 4.11, "asymmetry": 0.55, "Vzz_axis": "along b (towards a neighbouring Fe)", "isotope": "17O", "quadrupole_coupling_size_MHz": 2.54, "highest_NQR_line_MHz": 0.724}, "O3": {"Vzz_1e21_V_per_m2": 3.01, "asymmetry": 0.06, "Vzz_axis": "along b", "isotope": "17O", "quadrupole_coupling_size_MHz": 1.86, "highest_NQR_line_MHz": 0.558}, "O4": {"Vzz_1e21_V_per_m2": 2.95, "asymmetry": 0.85, "Vzz_axis": "along b (towards a neighbouring Fe)", "isotope": "17O", "quadrupole_coupling_size_MHz": 1.83, "highest_NQR_line_MHz": 0.495}, "O5": {"Vzz_1e21_V_per_m2": 3.28, "asymmetry": 0.62, "isotope": "17O", "quadrupole_coupling_size_MHz": 2.03, "highest_NQR_line_MHz": 0.572}, "O6": {"Vzz_1e21_V_per_m2": 2.7, "asymmetry": 0.97, "isotope": "17O", "quadrupole_coupling_size_MHz": 1.67, "highest_NQR_line_MHz": 0.445}, "O7": {"Vzz_1e21_V_per_m2": 3.11, "asymmetry": 0.25, "isotope": "17O", "quadrupole_coupling_size_MHz": 1.92, "highest_NQR_line_MHz": 0.57}, "O8": {"Vzz_1e21_V_per_m2": -4.98, "asymmetry": 0.56, "Vzz_axis": "at 78° to its shortest bond (to Fe)", "isotope": "17O", "quadrupole_coupling_size_MHz": 3.08, "highest_NQR_line_MHz": 0.876}}}, "ground_state": {"method": "r²SCAN+U", "program": "dft", "energy_above_hull_meV_per_atom": 31, "magnetic_order": "ferrimagnetic"}, "notes_on_the_results": {"notes": ["In 10²¹ V/m², Vzz comes out as −36.5 (asymmetry 0.78) at Am1, +40.5 (asymmetry 0.79) at Am2 and +34.5 (asymmetry 1.00) at Am3. That isn't given as a value, since the f shell may be partly filled, and this calculation can't be relied on for which of its orbitals are filled.", "By Löwdin's projections, O1's p orbital along the axis of Vzz holds 1.66 electrons, and the two across it 1.70 each on average; O2's p orbital along the axis of Vzz holds 1.65 electrons, and the two across it 1.71 each on average; O8's p orbital along the axis of Vzz holds 1.75 electrons, and the two across it 1.65 each on average. These counts move charge from anions to cations, so they compare only between sites with like neighbours, and to about 0.03 electron. In our tests an imbalance of under 0.2 electron followed the gradient poorly.", "At Sr, Fe1 and Fe2, a coarser mesh of k-points may change the gradient by up to a quarter, or by 0.04 × 10²¹ V/m² where it is small.", "Where the asymmetry is near 1, Vzz's sign and axis say little.", "The remaining notes are on the crystal's structure and ground state.", "The electrons with a U may settle in several states, and this is the lowest that a search found in this cell.", "The crystal comes out as a metal with its U, which suits insulators: a U favours moments, and an order of charges or orbitals that would open a gap can be missed."]}, "run_times": {"this_property": ["r²SCAN+U single point with electric field gradients, 2 runs (20 atoms, spin-polarised): 9.7 min (378 k-points) and 17 min (768 k-points) on 16 vCPUs (Intel Xeon).", "r²SCAN+U single point (20 atoms, 378 k-points, spin-polarised): 8.9 min on 16 vCPUs (Intel Xeon).", "Together these used 9.6 vCPU-hours."]}}